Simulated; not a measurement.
{"formula": "K2Cu2PaS4", "space_group": "C2/m", "property": "effective masses", "method": {"name": "r²SCAN without spin–orbit coupling or phonons, as the bare bands' conductivity masses, averaged over each edge's carriers at 300 K", "program": "The DFT code and BoltzTraP2 26.3.1"}, "notes": ["A carrier's mass is the harmonic mean over directions.", "The distance to the next band is the least at one k-point, among the states within 0.1 eV of the edge.", "The moments are held in their order, which a real crystal may have lost at 300 K. Another order, even of nearly the same energy, can halve or double a heavy mass.", "Values are capped at 50 mₑ. A heavier mass is only rough, and the interpolation's noise can make it far too light.", "In reality an actinide's 5f bands are much changed by spin–orbit coupling and by correlation, which are left out, so the figures for any edge that is made of them are only a rough guide.", "The remaining notes are on the crystal's structure and ground state.", "Few compounds of Pa have been made, so a missing competing phase is likelier than usual.", "A partly filled 5f shell has several states in r²SCAN, and a calculation can end in one that is up to 0.1 eV per atom above the lowest, with another gap and another ranking of the magnetic orders.", "r²SCAN puts the filled 5f levels of protactinium too high and the empty ones too low, so the real gap may be much wider than r²SCAN's.", "The ground state's two gaps alone don't show whether spin–orbit coupling has inverted the bands.", "r²SCAN can choose the wrong magnetic order, or give one to a crystal that really has none."], "caution": "Some of these results are doubtful; see the notes after them.", "structure": {"cell": {"a": 14.376, "b": 3.881, "c": 7.659, "beta": 110.23}, "sites": [["K", "4i", 0.1343, 0, 0.5617], ["Cu", "4i", 0.3189, 0, 0.0152], ["Pa", "2a", 0, 0, 0], ["S", "4i", 0.2006, 0, 0.1726], ["S", "4i", 0.477, 0, 0.2368]], "relaxed_in": "r²SCAN", "starting_structure": "a calculated one from the Alexandria database"}, "values": {"electron_mass_mₑ": 3.0, "electron_masses_by_direction_mₑ": {"along b": 1.8, "along a": 2.2, "normal to the ab plane": "over 50"}, "electron_density_of_states_mass_mₑ": 2.8, "effective_density_of_conduction_states_at_300_K_per_cm3": 1.2e+20, "distance_to_the_next_conduction_band_of_its_spin_eV": 0.07, "hole_mass_mₑ": 0.7, "hole_masses_by_direction_mₑ": {"along b": 0.26, "at 15° from c": 3.5, "at 15° from the normal to the bc plane": 10}, "hole_density_of_states_mass_mₑ": 1.5, "effective_density_of_valence_states_at_300_K_per_cm3": 4.6e+19, "distance_to_the_next_valence_band_of_its_spin_eV": 1.19}, "ground_state": {"method": "r²SCAN", "program": "dft", "energy_above_hull_meV_per_atom": 29, "magnetic_order": "antiferromagnetic"}, "notes_on_the_results": {"notes": ["Spin–orbit coupling, which is left out, takes much of r²SCAN's gap, so the real masses may be far from these, and even several times lighter.", "Electrons: 1.83 mₑ along b, 2.22 along a and 530 normal to the ab plane, with a harmonic mean of 3.00. Their density-of-states mass, with all bands and valleys, is 2.83 mₑ. At the edge's own wavevector, the next band of its spin lies 0.14 eV higher. Among the states within 0.1 eV of the edge, that vertical distance falls to about 0.07 eV.", "HSE06 puts a band edge in another valley, so the masses may differ from these.", "The gap of these bands, 0.11 eV, is well under HSE06's, 1.47, so a light band's mass is probably too light.", "The magnetic cell is twice as large as the crystal's primitive cell. That folds the bands, so the next band can be the same one, brought from another wavevector.", "The remaining notes are on the crystal's structure and ground state.", "The ground state's moments on protactinium are the spins alone, without the orbital moments that spin–orbit coupling brings. The real moments on protactinium, and their order, may be quite different, or they may vanish."], "on_the_method": {"known_error": "We have no test on magnets or on bands as narrow as its electrons', whose masses depend strongly on the functional, and whose real carriers often hop as small polarons."}}, "run_times": {"this_property": ["r²SCAN single point with band energies, 6 runs (18 atoms, 300 k-points, spin-polarised): from 36 s (bands at 257 k-points) to 2.3 min (bands at 175 k-points) on 16 vCPUs, summing to 6.0 min.", "BoltzTraP2, band interpolation and Boltzmann transport (18 atoms, 16 bands, 621 irreducible k-points): 21 s on 4 vCPUs (AMD EPYC).", "Together these used 98 vCPU-minutes."]}}